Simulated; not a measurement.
{"formula": "Ca3Ru", "space_group": "Cmcm", "property": "plasma frequency and Fermi velocity", "method": {"name": "r²SCAN+rVV10", "program": "The DFT code and BoltzTraP2 26.3.1", "known_error": "In our tests on 28 metals, its plasma frequencies missed the measured ones by 13% in the median and were mostly too high, most of all in the magnets Fe and FeSn, at 1.7 and 2.6 times the measured."}, "notes": ["BoltzTraP2 interpolated the bands from 168 irreducible k-points. The sums over the Fermi surface are at 300 K, without spin–orbit coupling. The plasma frequency is Drude's, unscreened. All electrons are taken to have one mean free path λ, which isn't calculated. Correlations that make electrons heavier are left out."], "values": {"plasma_frequency_eV": 3.2, "rms_fermi_velocity_1e5_m_per_s": 4.51, "resistivity_times_mean_free_path_1e-16_ohm_m2": 22.7, "lowest_plasma_frequency_eV": 2.63, "highest_plasma_frequency_eV": 3.85, "resistivity_times_mean_free_path_along_best_axis_1e-16_ohm_m2": 15.6, "resistivity_times_mean_free_path_along_worst_axis_1e-16_ohm_m2": 33.1}, "structure": {"cell": {"a": 3.809, "b": 13.126, "c": 9.322}, "sites": [["Ca", "4c", 0, 0.0752, 0.25], ["Ca", "8f", 0, 0.3463, 0.0655], ["Ru", "4c", 0, 0.736, 0.25]], "relaxed_in": "r²SCAN+rVV10", "starting_structure": "a calculated one from the Alexandria database"}, "ground_state": {"method": "r²SCAN+rVV10", "program": "dft", "energy_above_hull_meV_per_atom": 149, "magnetic_order": "none"}, "notes_on_the_results": {"notes": ["The plasma frequency is 3.85 eV along a, 2.97 along b and 2.63 along c, with a root mean square of 3.20. On their own k-mesh, these sums have 0.56 states per eV and atom at the Fermi level.", "The resistivity times λ is 15.6 × 10⁻¹⁶ Ω m² along a, 26.3 along b and 33.1 along c, with a harmonic mean of 22.7."]}, "run_times": {"this_property": ["r²SCAN+rVV10 single point with band energies, 3 runs (8 atoms, 240 k-points): from 17 s (bands at 71 k-points) to 24 s (bands at 320 k-points) on 16 vCPUs (Intel Xeon), summing to 60 s.", "BoltzTraP2, band interpolation and Boltzmann transport, 2 runs (8 atoms, 6 bands): 3 s (71 irreducible k-points) and 3 s (168 irreducible k-points) on 4 vCPUs (Intel Xeon).", "Together these used 16 vCPU-minutes."]}}